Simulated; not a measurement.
{"material": "amorphous SiO₂/largely crystalline HfO₂ with an oxide layer of 75% Tc and 25% Zr", "family": "dipole layers between amorphous silica and largely crystalline hafnia", "design": {"dopant": "Tc", "codopant": "Zr", "share": 25}, "added_cations_1e14_per_cm2": {"Tc": 5.44, "Zr": 1.81}, "method": "Learned potentials made this structure. NEP89 quenched the two films, and PET-MAD relaxed them, and then, with every mass set to 25 u, melted the middle of the stack at 5000 K, held it at 3200 K for 4.5 ps, cooled it to 1400 K in 9 ps and then to 100 K, and relaxed it. r²SCAN at 500 eV (PAW, Γ point, dipole correction) then relaxed it for up to 12 steps, towards 0.12 eV/Å. Atoms tagged 0 stayed where the potentials put them, and those tagged 2 moved as one body. The undoped stacks' and crystalline oxides' values were calculated beforehand in the DFT code, with the same PAW files. A threshold shift is the vacuum step of a blank, which is the same stack with a layer of HfO₂, less this stack's. In trials with Tc alone, no chain of bonds joined the silica to the hafnia in 8 of 11 cells. The shift of such a cell is that of two separate faces with the oxide between them, and not of a bonded gate stack.", "check_against_measurements": "This method missed its check: for six elements, differences between mean shifts were 0.32 V off, where 0.25 was allowed and predicting no change gives 0.44. That supports a large change's direction, and not its size. The other quantities are unchecked. No measured shift was compared for Tc. No measured shift was compared for Zr.", "limits": "There is no silicon channel, gate metal or fixed charge, and the layer was put at the interface by hand. The potentials have no explicit long-range electrostatics. PET-MAD's energies favour large dipoles more than r²SCAN's do, so it probably exaggerates differences between layers. The slab's free faces can set its gap. The melt's height is fixed by an assumed volume for each oxide, which the added thickness mostly repeats.", "note": "This is one small glass. Its step scatters from glass to glass by 0.6 to 1.2 V, depending on the layer, so only the mean of many is a prediction. A state's shares are as the DFT code divides it among the atoms, and another division would give other shares.", "zero_of_the_shifts": "The blank only adds HfO₂ to HfO₂, which should shift nothing, yet its vacuum step lies 0.26 ± 0.05 V from that of the stack with no layer, for an unknown cause. So the zero of these shifts is unsure by about that much, and those from the blank were mostly more negative than the measured ones. This layer's mean shift is negative from the blank and positive from the stack with no layer, so the calculation doesn't show which way it moves a threshold.", "r2SCAN": {"vacuum_step_hafnia_less_silica_eV": -0.313, "slab_gap_eV": 0.857, "highest_filled_state_shares": {"Si": 0.0, "O": 0.93, "Hf": 0.06, "Tc": 0.0, "Zr": 0.0}, "lowest_empty_state_shares": {"Si": 0.0, "O": 0.5, "Hf": 0.01, "Tc": 0.48, "Zr": 0.01}, "threshold_shift_V": -1.105, "largest_force_left_eV_per_angstrom": 0.74, "dopants": {"Tc": {"effective_coordination_number": 3.9, "oxygen_bond_angstrom": 1.715, "share_of_its_oxygens_on_Si": 0.04, "share_of_its_oxygens_on_Hf": 0.38}, "Zr": {"effective_coordination_number": 4.88, "oxygen_bond_angstrom": 2.064, "share_of_its_oxygens_on_Si": 0.17, "share_of_its_oxygens_on_Hf": 0.5}}, "Si_O_Si_bridges": 47, "oxygens_on_one_Si": 3, "O_O_bonds": 0}, "structure_from_the_learned_potentials": {"cell_angstrom": [10.5, 10.5, 32.0], "elements": "Si O O Si Si Si Si O O Si Si O Si O O O O O O Si O O Si O O O O Si O Si O Si O O O O O O Si O O O Si O Si O Si Si O Si O Si Si O O Si O O O O O O O Si O Si O O O O O O O O O Hf Hf Hf O O O Hf O Hf O Hf O Hf Hf Hf O O O Hf O O Hf Hf O O Hf Hf O O O Hf O O Hf O O Hf O O O O O Hf Hf O O Hf O O Hf O O Hf Hf O O O O O O O O O O O Hf O O O Tc O Tc O Zr O O O O O O Zr O O Tc O O O O O O O O O Tc O O Tc O O O Tc O", "tags": "000110000011010101110110011001011111011101001111100011011110010010101010121212222212222122112112112121211122111211212122112212222111211211211122111111111111111111111111111111111", "positions_angstrom": [[0.76, 0.581, 6.136], [4.452, 4.374, 8.302], [8.65, 3.185, 7.025], [3.519, 3.643, 12.436], [9.846, 5.035, 10.662], [4.683, 7.5, 6.836], [5.706, 1.906, 6.229], [0.191, 9.733, 6.843], [2.17, 0.05, 5.484], [8.631, 1.666, 6.436], [6.091, 7.15, 10.802], [4.492, 7.216, 10.548], [9.533, 9.768, 7.986], [9.872, 4.554, 13.797], [4.379, 6.017, 6.223], [0.563, 4.537, 11.598], [1.183, 1.844, 7.062], [1.745, 0.385, 11.079], [8.506, 4.67, 11.519], [8.374, 0.975, 12.525], [5.341, 3.475, 5.964], [5.744, 10.195, 9.576], [5.89, 5.299, 13.298], [3.704, 10.429, 7.739], [3.813, 7.754, 8.192], [4.368, 10.257, 11.779], [10.115, 6.653, 10.41], [9.352, 4.511, 7.629], [2.787, 3.875, 6.325], [0.963, 5.211, 13.174], [4.206, 8.718, 5.845], [8.51, 4.085, 13.025], [10.317, 9.966, 9.387], [7.321, 4.793, 13.908], [8.726, 10.449, 13.721], [6.96, 0.606, 11.803], [7.197, 1.58, 5.686], [6.492, 8.574, 11.476], [3.216, 4.346, 9.386], [6.232, 5.999, 11.901], [8.646, 0.603, 7.679], [3.687, 4.077, 10.884], [1.56, 3.396, 7.273], [2.054, 3.38, 8.818], [3.214, 7.247, 9.584], [2.37, 4.372, 13.278], [0.757, 7.516, 11.178], [3.271, 0.885, 11.317], [1.974, 8.075, 10.238], [7.62, 7.162, 7.984], [9.89, 1.242, 5.443], [4.726, 0.668, 8.769], [5.894, 10.046, 11.202], [3.269, 2.043, 12.432], [8.622, 8.436, 7.981], [0.23, 10.381, 10.876], [7.022, 6.87, 9.492], [3.84, 1.431, 9.888], [4.948, 3.997, 13.122], [9.582, 4.357, 9.225], [0.354, 4.46, 6.994], [0.101, 8.957, 11.751], [4.675, 0.869, 5.509], [4.265, 4.461, 6.678], [9.634, 0.893, 11.474], [3.661, 10.243, 6.114], [2.534, 5.81, 9.362], [8.454, 5.859, 7.4], [1.241, 6.763, 12.505], [5.608, 1.663, 7.846], [8.283, 2.494, 13.048], [6.298, 7.531, 7.097], [0.159, 3.126, 20.338], [6.637, 1.494, 26.555], [5.142, 8.568, 22.936], [5.199, 1.493, 25.029], [5.734, 5.199, 20.883], [10.455, 4.989, 25.025], [6.312, 10.242, 24.742], [9.082, 4.987, 26.493], [3.786, 6.749, 24.55], [10.449, 1.493, 25.026], [1.83, 1.361, 18.759], [5.197, 8.494, 25.035], [3.784, 10.246, 24.546], [7.785, 10.242, 26.127], [9.044, 3.233, 24.542], [3.18, 6.393, 22.52], [7.787, 6.741, 26.127], [7.788, 3.238, 26.125], [4.612, 7.048, 20.742], [10.072, 5.072, 22.794], [3.826, 8.498, 26.507], [0.653, 3.28, 22.395], [0.086, 3.103, 17.57], [9.037, 6.743, 24.542], [1.126, 8.757, 21.117], [8.842, 10.448, 22.28], [1.385, 8.494, 26.554], [8.782, 6.576, 17.358], [2.535, 6.743, 26.131], [3.415, 10.496, 19.28], [6.32, 3.241, 24.734], [2.441, 8.455, 19.394], [7.341, 10.063, 20.697], [3.881, 3.326, 22.367], [1.071, 3.241, 24.734], [6.643, 4.989, 26.555], [6.135, 1.243, 20.96], [3.37, 4.841, 15.809], [10.369, 1.538, 22.938], [2.536, 3.241, 26.128], [5.906, 5.077, 16.416], [2.367, 10.406, 21.048], [1.064, 6.743, 24.741], [10.399, 8.277, 22.825], [1.062, 10.244, 24.74], [9.042, 6.835, 22.476], [2.532, 10.244, 26.131], [9.078, 8.493, 26.497], [2.516, 8.393, 22.647], [3.731, 10.009, 22.487], [3.828, 1.494, 26.503], [3.793, 3.24, 24.546], [6.361, 8.396, 21.287], [6.312, 6.744, 24.743], [1.391, 4.99, 26.554], [10.449, 8.494, 25.027], [5.204, 4.99, 25.03], [9.134, 4.89, 19.455], [4.098, 6.607, 17.68], [10.174, 10.064, 20.873], [9.034, 10.244, 24.54], [4.753, 1.364, 22.744], [3.665, 4.867, 20.768], [6.638, 8.492, 26.557], [7.878, 8.567, 22.63], [7.25, 2.074, 19.245], [1.385, 1.496, 26.556], [7.618, 1.47, 22.276], [9.669, 6.324, 15.273], [2.291, 2.441, 21.739], [3.831, 4.992, 26.499], [9.078, 1.488, 26.5], [6.736, 3.205, 18.032], [0.824, 6.271, 18.354], [9.674, 6.352, 18.846], [5.121, 6.363, 14.282], [2.926, 6.481, 19.475], [0.972, 5.91, 14.756], [4.868, 9.865, 20.782], [8.047, 3.536, 17.03], [2.281, 4.177, 18.732], [5.531, 2.488, 17.113], [4.938, 5.19, 22.909], [10.017, 8.968, 13.983], [7.664, 9.861, 17.378], [9.611, 7.455, 20.223], [2.854, 9.443, 15.446], [4.206, 10.248, 14.886], [6.742, 7.842, 19.112], [6.218, 4.661, 18.95], [2.514, 10.05, 17.02], [6.182, 7.801, 16.312], [10.202, 8.18, 15.747], [4.947, 9.681, 17.98], [1.528, 9.723, 14.306], [7.266, 6.396, 21.457], [6.413, 8.794, 17.688], [4.509, 1.54, 19.61], [2.251, 4.702, 22.968], [1.116, 2.933, 18.88], [3.253, 7.767, 15.533], [5.739, 3.291, 21.342], [1.672, 6.632, 21.028], [4.54, 5.988, 16.054], [9.076, 7.26, 13.677]]}, "structure_after_r2SCAN": {"cell_angstrom": [10.5, 10.5, 32.0], "elements": "Si O O Si Si Si Si O O Si Si O Si O O O O O O Si O O Si O O O O Si O Si O Si O O O O O O Si O O O Si O Si O Si Si O Si O Si Si O O Si O O O O O O O Si O Si O O O O O O O O O Hf Hf Hf O O O Hf O Hf O Hf O Hf Hf Hf O O O Hf O O Hf Hf O O Hf Hf O O O Hf O O Hf O O Hf O O O O O Hf Hf O O Hf O O Hf O O Hf Hf O O O O O O O O O O O Hf O O O Tc O Tc O Zr O O O O O O Zr O O Tc O O O O O O O O O Tc O O Tc O O O Tc O", "tags": "000110000011010101110110011001011111011101001111100011011110010010101010121212222212222122112112112121211122111211212122112212222111211211211122111111111111111111111111111111111", "positions_angstrom": [[0.76, 0.581, 6.136], [4.452, 4.374, 8.302], [8.65, 3.185, 7.025], [3.606, 3.622, 12.39], [9.902, 5.011, 10.658], [4.683, 7.5, 6.836], [5.706, 1.906, 6.229], [0.191, 9.733, 6.843], [2.17, 0.05, 5.484], [8.631, 1.666, 6.436], [6.111, 7.117, 10.806], [4.515, 7.105, 10.537], [9.533, 9.768, 7.986], [10.015, 4.399, 13.749], [4.379, 6.017, 6.223], [0.654, 4.524, 11.554], [1.183, 1.844, 7.062], [1.766, 0.367, 11.079], [8.593, 4.557, 11.519], [8.438, 0.86, 12.544], [5.341, 3.475, 5.964], [5.748, 10.198, 9.578], [6.038, 5.177, 13.282], [3.704, 10.429, 7.739], [3.813, 7.754, 8.192], [4.387, 10.263, 11.781], [10.149, 6.635, 10.426], [9.352, 4.511, 7.629], [2.787, 3.875, 6.325], [1.064, 5.192, 13.142], [4.206, 8.718, 5.845], [8.644, 3.94, 13.007], [10.33, 9.937, 9.381], [7.482, 4.711, 13.879], [8.848, 10.319, 13.698], [7.006, 0.54, 11.828], [7.197, 1.58, 5.686], [6.47, 8.55, 11.459], [3.217, 4.342, 9.376], [6.305, 6.019, 11.962], [8.646, 0.603, 7.679], [3.748, 4.065, 10.845], [1.56, 3.396, 7.273], [2.054, 3.38, 8.818], [3.234, 7.217, 9.578], [2.502, 4.407, 13.234], [0.809, 7.501, 11.166], [3.284, 0.876, 11.31], [2.017, 8.076, 10.219], [7.62, 7.162, 7.984], [9.89, 1.242, 5.443], [4.726, 0.668, 8.769], [5.907, 10.034, 11.204], [3.278, 2.042, 12.415], [8.622, 8.436, 7.981], [0.259, 10.341, 10.87], [7.039, 6.844, 9.494], [3.838, 1.428, 9.881], [5.086, 3.896, 13.012], [9.582, 4.357, 9.225], [0.354, 4.46, 6.994], [0.172, 8.932, 11.757], [4.675, 0.869, 5.509], [4.265, 4.461, 6.678], [9.659, 0.852, 11.451], [3.661, 10.243, 6.114], [2.523, 5.798, 9.347], [8.454, 5.859, 7.4], [1.366, 6.728, 12.446], [5.608, 1.663, 7.846], [8.347, 2.374, 13.09], [6.298, 7.531, 7.097], [1.054, 2.464, 20.296], [7.269, 0.335, 26.528], [5.762, 7.416, 22.902], [5.831, 0.334, 25.002], [6.334, 4.049, 20.844], [11.087, 3.829, 24.998], [6.944, 9.082, 24.715], [9.714, 3.828, 26.466], [4.418, 5.589, 24.522], [11.081, 0.333, 24.999], [2.41, 0.367, 18.929], [5.829, 7.335, 25.007], [4.416, 9.087, 24.519], [8.417, 9.082, 26.1], [9.676, 2.073, 24.514], [3.808, 5.248, 22.523], [8.419, 5.581, 26.1], [8.42, 2.078, 26.098], [5.218, 5.884, 20.715], [10.699, 3.916, 22.775], [4.458, 7.339, 26.48], [1.296, 2.148, 22.395], [0.817, 2.103, 17.556], [9.669, 5.583, 24.515], [1.749, 7.603, 21.098], [9.466, 9.305, 22.254], [2.017, 7.334, 26.527], [9.526, 5.71, 17.339], [3.167, 5.583, 26.104], [4.0, 9.372, 19.255], [6.952, 2.082, 24.706], [3.005, 7.283, 19.341], [7.951, 8.909, 20.687], [4.51, 2.166, 22.356], [1.703, 2.081, 24.707], [7.275, 3.83, 26.527], [6.764, 0.105, 20.932], [3.326, 4.196, 15.763], [10.984, 0.391, 22.89], [3.168, 2.081, 26.101], [5.928, 3.898, 16.061], [2.979, 9.249, 21.02], [1.696, 5.583, 24.714], [11.028, 7.094, 22.798], [1.694, 9.084, 24.713], [9.652, 5.669, 22.471], [3.164, 9.084, 26.104], [9.71, 7.333, 26.47], [3.146, 7.249, 22.631], [4.358, 8.862, 22.451], [4.46, 0.334, 26.476], [4.425, 2.08, 24.518], [6.979, 7.236, 21.271], [6.944, 5.584, 24.716], [2.023, 3.831, 26.527], [11.081, 7.334, 25.0], [5.836, 3.831, 25.003], [9.49, 3.732, 19.272], [4.688, 5.685, 17.625], [10.771, 8.864, 20.836], [9.666, 9.084, 24.513], [5.413, 0.198, 22.708], [4.248, 3.704, 20.763], [7.27, 7.332, 26.53], [8.502, 7.402, 22.601], [7.819, 0.995, 19.182], [2.017, 0.337, 26.528], [8.262, 0.348, 22.217], [9.62, 6.179, 15.172], [2.927, 1.231, 21.806], [4.463, 3.832, 26.472], [9.71, 0.328, 26.472], [7.171, 2.068, 17.969], [1.414, 4.874, 18.467], [10.256, 5.143, 18.817], [5.276, 6.018, 14.474], [3.529, 5.317, 19.495], [0.982, 5.909, 14.687], [5.47, 8.694, 20.726], [8.418, 2.503, 16.934], [3.226, 3.056, 18.496], [6.015, 1.281, 17.047], [5.578, 4.052, 22.868], [10.136, 8.827, 14.032], [8.203, 8.963, 17.709], [10.253, 6.187, 20.224], [3.153, 8.669, 15.509], [4.56, 9.137, 14.705], [7.341, 6.689, 19.09], [6.566, 3.53, 18.809], [3.162, 9.38, 17.09], [7.208, 6.808, 16.285], [10.032, 8.017, 15.786], [5.498, 8.45, 17.867], [1.754, 9.182, 14.551], [7.89, 5.228, 21.397], [7.076, 7.738, 17.728], [5.131, 0.376, 19.552], [2.89, 3.55, 22.955], [1.905, 1.996, 18.826], [3.221, 6.983, 15.728], [6.341, 2.143, 21.282], [2.305, 5.482, 21.025], [4.722, 5.062, 16.002], [9.225, 7.187, 13.512]]}, "run_times": ["melt and quench of 2 cells with the learned potential PET-MAD, 64 runs (177 atoms): 2,389 to 5,946 s each on 4 vCPUs (AMD EPYC, Intel Xeon).", "r²SCAN relaxation, 128 runs (177 atoms): 175 to 1,146 s each on 16 vCPUs (AMD EPYC, Intel Xeon).", "HSE06 single point, 2 runs (177 atoms): 829 to 1,433 s each on 16 vCPUs (AMD EPYC, Intel Xeon)."]}